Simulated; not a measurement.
{"step": "OH* → H* + O*", "face": "CsCl-type RuSi(110)", "about": "Part of a network of reactions for the thermal atomic layer deposition of RuSi on itself. The slab was cut from the crystal at rev-vdW-DF2's lattice (a = 2.931 Å), and is 6.3 Å thick, with its lowest 50% of atoms held and Ru and Si outermost. In rev-vdW-DF2 it had the lowest surface energy of 8 endings of 5 low-index faces that aren't polar, each in its smallest cell, at chemical potentials midway between those of the film's equilibria with its two neighbouring solids. In rev-vdW-DF2's tests of this slab with Cl, CO and an adatom, a finer k-mesh than the energies' moved an energy of adsorption by up to 0.03 eV (1.5%), a wider cell (where the site was the same) by 0.02 eV (1.1%), and more held layers by 0.04 eV (2.2%), where the percentages are of those energies' mean size. The film is taken to be this form of the crystal, though it may grow in another, or be amorphous.", "method": "Plane-wave PAW DFT in our DFT code. rev-vdW-DF2 made the structures and vibrations, from starts that learned potentials proposed, and r²SCAN+rVV10, optB88-vdW and RPBE are single points on those structures. optB88-vdW is close kin to rev-vdW-DF2, so their agreement shows little, and RPBE has no dispersion, so it binds large fragments too weakly. A star marks what is adsorbed. Each fragment is alone in its cell on a clean face, where a film that grows is crowded and rough. Energies are electronic, with no zero-point energy unless they say so. The slab is Ru32Si32, with its lowest 32 atoms held, in a cell of 0.97 nm² by 22.5 Å, with a dipole correction. Its k-mesh is 2×2 shifted for structures and 3×3 for energies, which are extrapolated from a Gaussian smearing of 0.2 eV. Each energy had a search for lower electronic states. rev-vdW-DF2's also tested for a magnet, and the other methods have spin only where it found one. Wavenumbers are with the slab held still, so by the reduced mass the stretch of a bond to one of its atoms is too low, by up to about half where that atom is much the lighter. Reactants and products are each at their lowest found, and apart, from runs that aren't among those timed here. Atoms count as bonded within 1.22 times the sum of their covalent radii plus 0.1 Å, and hollows of different stacking aren't told apart.", "search": "The learned potential PET-MAD began 18 scans and 40 guesses with the bonds half made, and refined the lowest, which it also tried at 24 other places. Another learned potential climbed from 32 copies of the lowest tops. DFT tried 4 of the lowest paths, and a lower one may exist. Moves between sites and conformers are taken to be faster than the step. One calculator jumped between all these structures, which is the likely cause of any warning on its trajectory's energy.", "known_errors": ["Against 15 barriers of small molecules on Ru, Rh, Ir and NiAl, derived from measurements (three are those of functionals that match molecular beams, one of them RPBE), the mean absolute error was 0.41 eV (46% of the mean size) in rev-vdW-DF2, 0.50 (55%) in r²SCAN+rVV10, 0.35 (39%) in optB88-vdW and 0.16 (18%) in RPBE. On average rev-vdW-DF2 put the 7 from the gas 0.56 eV (77%) too low, the 5 splittings on the surface 0.29 eV (31%) too low and the 3 recombinations 0.28 eV (22%) too high. In rev-vdW-DF2, 29 differences between them of over 0.2 eV (0.87 on average) were 58% off, and 86% had the right sign. So rev-vdW-DF2 missed our pass mark (0.2 eV and 25%, with differences under 50% off and 85% right in sign). RPBE met it. Trends between faces are barely tested. No measured case had a halogen, a precursor or a large ligand, or was on Mo or a silicide.", "A random 162 steps were searched again on PET-MAD alone, about three times as hard and from another seed. In rev-vdW-DF2 its top was over 0.1 eV lower (about 14% of a typical barrier) in 24, and that much higher in 11. Only 10 of the lower ones were converged saddles that lead to the products, and those were at most 0.5 eV lower.", "As a test of the program alone, VASP made r²SCAN+rVV10 single points on the same structures for 1099 steps of smaller fragments without spin. Its barriers differed from our DFT code's by a mean 0.004 eV (0.6% of their mean size), and by at most 0.03."], "outcome": "The top is a saddle that was converged on DFT's forces, with a negative curvature along its mode. DFT relaxations from its two sides gave the structures before and after it. Those could stop at 0.05 eV/Å, so either may be a shelf and no true minimum.", "top_above_the_reactants_eV": {"rev-vdW-DF2": 1.17, "r²SCAN+rVV10": 1.14, "optB88-vdW": 1.34, "RPBE": 1.52, "range": "0.38 eV, 29% of their mean size (0.20 eV without RPBE)"}, "reaction_energy_eV": {"rev-vdW-DF2": -0.05, "r²SCAN+rVV10": -0.17, "optB88-vdW": 0.07, "RPBE": 0.31, "range": "0.48 eV, 320% of their mean size (0.24 eV without RPBE)", "signs": "differ"}, "rates": {"about": "By transition-state theory, at kT/h over the highest in free energy of the top and the two sides, with no tunnelling, diffusion or count of equivalent paths. Where two fragments meet, a constant is per site, and is to be multiplied by both coverages. The adsorbate's atoms vibrate harmonically on a rigid slab, with imaginary modes and those under 50 cm⁻¹ raised to that, which understates the entropy of what is loosely bound.", "°C": [200, 300, 400], "forward": {"rev-vdW-DF2_zero_point_change_to_the_top_eV": -0.15, "rev-vdW-DF2_prefactor_over_the_top_at_300_°C_per_s": "1.9e+12", "log10_rate_constant_per_s": {"rev-vdW-DF2": [1.4, 3.3, 4.7], "r²SCAN+rVV10": [1.7, 3.5, 4.9], "optB88-vdW": [-0.4, 1.8, 3.4], "RPBE": [-2.3, 0.2, 2.0], "range": [4.0, 3.3, 2.9], "range_without_RPBE": [2.1, 1.7, 1.5]}}, "backward": {"rev-vdW-DF2_zero_point_change_to_the_top_eV": -0.04, "rev-vdW-DF2_prefactor_over_the_top_at_300_°C_per_s": "8.2e+12", "log10_rate_constant_per_s": {"rev-vdW-DF2": [0.3, 2.6, 4.1], "r²SCAN+rVV10": [-0.7, 1.7, 3.4], "optB88-vdW": [-0.1, 2.2, 3.8], "RPBE": [0.5, 2.7, 4.2], "range": [1.2, 1.0, 0.8], "range_without_RPBE": [1.0, 0.9, 0.7]}}}, "in_rev-vdW-DF2": {"apart": {"OH*": "O to 1 Si", "H*": "H to 1 Ru", "O*": "O to 2 Ru and 1 Si"}, "along_the_path": {"before": {"eV_against_the_top_on_the_structures_mesh": -1.11, "parting_O1–H2_Å": 0.97, "bonded": "O to 1 Si"}, "top": {"eV_against_the_top_on_the_structures_mesh": 0.0, "parting_O1–H2_Å": 1.36, "bonded": "O to 2 Ru and 1 Si; H to 1 Ru"}, "after": {"eV_against_the_top_on_the_structures_mesh": -1.12, "parting_O1–H2_Å": 2.63, "bonded": "O to 2 Ru and 1 Si; H to 1 Ru"}}, "at_the_top": {"bonds_to_the_slab_Å": {"O1–Si(s)": [1.71], "O1–Ru(s)": [2.25, 2.33], "H2–Ru(s)": [1.73]}, "bader_charge_e": -1.02, "bader_charges_e": {"O1": -1.23, "H2": 0.21}, "work_function_eV": {"clean": 5.14, "with_it": 5.13}, "d_band_centre_of_the_bonded_atoms_when_clean_eV": -1.33, "largest_move_of_a_slab_atom_Å": 0.29, "wavenumbers_cm-1": "1335i 224 298 484 581 1581", "structure_Å": "O1 0.00 0.00 1.17; H2 -1.28 -0.36 1.47; Si(s) 0.99 -0.79 0.03; Ru(s) -0.21 1.82 -0.13; Ru(s) -1.84 -0.55 -0.15"}}, "run_times": ["a search for a fragment's poses with the learned potential PET-MAD (66 atoms): 79 s on 16 vCPUs (AMD EPYC).", "a search for a step's saddles with the learned potential PET-MAD (66 atoms): 695 s on 16 vCPUs (AMD EPYC).", "rev-vdW-DF2 search for a saddle and its ends in our DFT code, with the learned potential PET-MAD choosing the steps, 2 runs (66 atoms): 440 to 629 s each on 16 vCPUs (AMD EPYC).", "rev-vdW-DF2 relaxation of a slab in our DFT code (64 atoms): 22 s on 16 vCPUs (AMD EPYC).", "rev-vdW-DF2 single point on a slab in our DFT code, with a search for lower electronic states, 3 runs (64 to 66 atoms): 13 to 220 s each on 16 vCPUs (AMD EPYC).", "r²SCAN+rVV10 single point on a slab in our DFT code, with a search for lower electronic states, 2 runs (64 to 66 atoms): 57 to 115 s each on 16 vCPUs (AMD EPYC).", "optB88-vdW single point on a slab in our DFT code, with a search for lower electronic states, 2 runs (64 to 66 atoms): 25 to 36 s each on 16 vCPUs (AMD EPYC).", "RPBE single point on a slab in our DFT code, with a search for lower electronic states, 2 runs (64 to 66 atoms): 15 to 35 s each on 16 vCPUs (AMD EPYC).", "searches for saddles and their ends with a learned potential, and not DFT (66 atoms): 14 s on one shared H100.", "rev-vdW-DF2 force constants of an adsorbate by finite differences in our DFT code (66 atoms): 137 s on 16 vCPUs (AMD EPYC)."]}